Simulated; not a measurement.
{"formula": "HfNbO4", "space_group": "I4_1md", "property": "spontaneous polarisation and its reversal", "method": {"name": "r²SCAN, with a search for a non-polar structure from which the Berry phase could be followed, at 0 K", "program": "The DFT code, with our own scripts for that search", "known_error": "In our tests on eight crystals a second program repeated the reference's energy within about 4 meV per atom, but those references all had sound paths to their crystals, and lay less than 200 meV per atom above them."}, "notes": ["The reference was relaxed with its symmetry held, and is given with its own axes, origin and order of sites.", "References were sought only in the cell of the crystal's magnetic order. An antipolar order that needs a larger cell wasn't tried, and could lie far lower, even below the crystal.", "The values leave out spin–orbit coupling.", "The remaining notes are on the crystal's structure and ground state.", "r²SCAN can choose the wrong magnetic order, or give one to a crystal that really has none."], "caution": "Some of these results are doubtful; see the notes after them.", "structure": {"cell": {"a": 6.786, "c": 6.414}, "sites": [["Hf", "4a", 0, 0, 0], ["Nb", "4a", 0, 0, 0.5034], ["O", "8b", 0, 0.2944, 0.4991], ["O", "8b", 0, 0.3047, 0.0039]], "relaxed_in": "r²SCAN", "starting_structure": "a calculated one from the Alexandria database"}, "values": {"spontaneous_polarisation_μC_per_cm2": null, "switching_barrier_upper_bound_meV_per_atom": null, "polar_well_depth_upper_bound_meV_per_atom": null, "ideal_switching_field_upper_bound_MV_per_cm": null, "reference_energy_above_the_crystal_meV_per_atom": 175, "reference_structure": {"space_group": "C2/m", "cell": {"a": 8.515, "b": 7.448, "c": 6.378, "beta": 130.5}, "sites": [["Hf", "4i", 0.0481, 0, 0.2916], ["Nb", "4i", 0.4497, 0, 0.1617], ["O", "4i", 0.1953, 0, 0.134], ["O", "4i", 0.2306, 0, 0.7362], ["O", "8j", 0.0352, 0.2718, 0.3097]]}}, "ground_state": {"method": "r²SCAN", "program": "dft", "energy_above_hull_meV_per_atom": 87, "magnetic_order": "antiferromagnetic"}, "notes_on_the_results": {"notes": ["No polarisation or barrier is given. The reference is a non-polar structure halfway to the reversed crystal, but its moments aren't the crystal's. Each atom is taken straight to a nearby place of its kind in the reversed copy, so routes on which a group turns far, and most on which layers slide, aren't tried.", "Another reference, in space group I4_1/amd, lies 323 meV per atom above the crystal. It gives no polarisation, since it came out with no gap, or one under 0.15 eV, which in a magnet may be a failing of the calculation.", "With no path to it, a reference this high says little of how firmly the crystal is polar, and no depth is given for the polar well.", "The remaining notes are on the crystal's structure and ground state.", "Against the structure on which the magnetic orders were first compared, the lowest one's relaxation strains the crystal by up to 1.0% and shifts atoms by up to 0.07 Å.", "Without a U, the gap in r²SCAN of a compound with moments on an open d shell can be several times too narrow."]}, "run_times": {"this_property": ["r²SCAN relaxation, 7 runs (24 atoms): from 6 s (75 k-points, 2 steps) to 96 s (60 k-points, spin-polarised, 15 steps) on 16 vCPUs, summing to 5.8 min.", "r²SCAN single point, 2 runs (24 atoms): 10 s (147 k-points) and 25 s (288 k-points) on 16 vCPUs.", "r²SCAN single point (12 atoms, 252 k-points): 27 s on 4 vCPUs (Intel Xeon).", "r²SCAN single point with band energies (12 atoms, 150 k-points, bands at 228 k-points): 8 s on 16 vCPUs (AMD EPYC).", "r²SCAN single point with band energies (12 atoms, 150 k-points, bands at 15 k-points): 26 s on 4 vCPUs (Intel Xeon).", "Together these used 1.8 vCPU-hours."]}}